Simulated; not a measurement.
{"material": "amorphous SiO₂/largely crystalline HfO₂ with an oxide layer of 50% Ga and 50% Sn", "family": "dipole layers between amorphous silica and largely crystalline hafnia", "design": {"dopant": "Sn", "codopant": "Ga", "share": 50}, "added_cations_1e14_per_cm2": {"Ga": 3.63, "Sn": 3.63}, "method": "Learned potentials made this structure. NEP89 quenched the two films, and PET-MAD relaxed them, and then, with every mass set to 25 u, melted the middle of the stack at 5000 K, held it at 3200 K for 4.5 ps, cooled it to 1400 K in 9 ps and then to 100 K, and relaxed it. r²SCAN at 500 eV (PAW, Γ point, dipole correction) then relaxed it for up to 12 steps, towards 0.12 eV/Å. Atoms tagged 0 stayed where the potentials put them, and those tagged 2 moved as one body. The undoped stacks' and crystalline oxides' values were calculated beforehand in the DFT code, with the same PAW files. A threshold shift is the vacuum step of a blank, which is the same stack with a layer of HfO₂, less this stack's.", "check_against_measurements": "This method missed its check: for six elements, differences between mean shifts were 0.32 V off, where 0.25 was allowed and predicting no change gives 0.44. That supports a large change's direction, and not its size. The other quantities are unchecked. No measured shift was compared for Ga. No measured shift was compared for Sn.", "limits": "There is no silicon channel, gate metal or fixed charge, and the layer was put at the interface by hand. The potentials have no explicit long-range electrostatics. PET-MAD's energies favour large dipoles more than r²SCAN's do, so it probably exaggerates differences between layers. The slab's free faces can set its gap. The melt's height is fixed by an assumed volume for each oxide, which the added thickness mostly repeats.", "note": "This is one small glass. Its step scatters from glass to glass by 0.6 to 1.2 V, depending on the layer, so only the mean of many is a prediction. A state's shares are as the DFT code divides it among the atoms, and another division would give other shares.", "zero_of_the_shifts": "The blank only adds HfO₂ to HfO₂, which should shift nothing, yet its vacuum step lies 0.26 ± 0.05 V from that of the stack with no layer, for an unknown cause. So the zero of these shifts is unsure by about that much, and those from the blank were mostly more negative than the measured ones.", "threshold_shift_of_all_cells_V": {"mean": 0.035, "standard_error": 0.071, "cells": 122, "mean_from_the_stack_with_no_layer": 0.296}, "r2SCAN": {"vacuum_step_hafnia_less_silica_eV": -1.871, "slab_gap_eV": 2.658, "highest_filled_state_shares": {"Si": 0.0, "O": 0.96, "Hf": 0.01, "Sn": 0.01, "Ga": 0.03}, "lowest_empty_state_shares": {"Si": 0.03, "O": 0.58, "Hf": 0.06, "Sn": 0.3, "Ga": 0.04}, "threshold_shift_V": 0.605, "largest_force_left_eV_per_angstrom": 0.101, "dopants": {"Ga": {"effective_coordination_number": 4.42, "oxygen_bond_angstrom": 1.904, "share_of_its_oxygens_on_Si": 0.25, "share_of_its_oxygens_on_Hf": 0.56}, "Sn": {"effective_coordination_number": 5.29, "oxygen_bond_angstrom": 2.037, "share_of_its_oxygens_on_Si": 0.43, "share_of_its_oxygens_on_Hf": 0.52}}, "Si_O_Si_bridges": 42, "oxygens_on_one_Si": 12, "O_O_bonds": 0}, "structure_from_the_learned_potentials": {"cell_angstrom": [10.5, 10.5, 29.0], "elements": "Si O Si O O O O O O Si O O Si O O O Si O O O Si O O O Si O O O O O Si O Si Si Si Si Si Si O O O O O Si Si O O O Si O O Si O Si Si O O Si O Si O O O O Si O O O O O Si O O O O Hf O O O O Hf O O Hf O Hf Hf O O O O O Hf O Hf O Hf O Hf Hf Hf O Hf O Hf O Hf O Hf O O Hf O O Hf O Hf O O O O O O Hf Hf Hf Hf O O O O Hf O O O O O O O O O Hf O O O O O Sn O O O O O Ga O Ga O O O Sn Ga O Ga Sn Sn O", "tags": "1101011001111011100000001111101011110001110010010010100110011011100100011222211212221212111121121112121222112221121122111211122112222222111122121111111111111111111111", "positions_angstrom": [[0.649, 2.976, 14.043], [9.754, 0.601, 12.016], [9.562, 9.841, 6.582], [1.267, 7.189, 10.242], [8.583, 8.67, 5.973], [0.83, 2.872, 12.453], [5.447, 3.012, 9.852], [3.155, 3.699, 8.137], [9.185, 4.072, 5.877], [2.426, 6.367, 11.019], [3.302, 1.041, 9.397], [3.327, 2.842, 11.347], [7.703, 8.154, 9.83], [2.905, 9.26, 7.869], [3.664, 9.108, 10.341], [5.635, 6.226, 12.959], [2.739, 9.965, 9.338], [1.441, 1.63, 7.572], [7.373, 2.01, 6.056], [2.531, 6.176, 7.587], [7.741, 3.559, 6.508], [5.068, 5.57, 7.866], [2.299, 7.861, 5.646], [6.284, 1.317, 8.328], [4.274, 1.951, 10.374], [1.223, 3.096, 9.865], [9.316, 8.401, 9.969], [7.282, 4.121, 14.806], [7.219, 0.376, 12.54], [8.574, 0.166, 7.598], [8.178, 8.237, 14.609], [7.752, 3.458, 8.163], [6.08, 10.183, 11.633], [6.899, 2.515, 9.248], [8.357, 4.051, 13.626], [8.373, 1.378, 11.912], [7.122, 0.737, 7.071], [2.515, 6.272, 5.969], [0.587, 4.054, 7.592], [1.625, 9.755, 15.183], [8.372, 2.649, 12.903], [3.501, 5.766, 9.949], [2.121, 0.061, 5.668], [1.067, 1.28, 6.003], [7.089, 6.52, 12.33], [4.037, 5.784, 5.492], [10.129, 0.573, 5.669], [1.169, 9.782, 9.827], [3.575, 5.255, 8.421], [0.416, 9.106, 7.093], [8.111, 5.26, 12.595], [7.108, 8.424, 6.672], [6.951, 9.047, 15.36], [5.492, 5.781, 6.306], [1.964, 9.177, 6.543], [6.79, 9.381, 10.435], [5.128, 9.325, 12.722], [1.657, 3.068, 8.309], [7.347, 8.009, 8.232], [1.824, 3.447, 11.323], [7.221, 6.871, 10.735], [6.373, 9.893, 6.513], [3.118, 7.222, 12.279], [1.834, 5.024, 11.704], [0.352, 8.536, 10.547], [0.985, 2.749, 5.294], [1.237, 5.369, 5.421], [7.879, 1.957, 10.436], [6.233, 7.219, 6.04], [6.572, 4.59, 5.98], [0.334, 4.105, 5.991], [7.713, 7.802, 13.124], [9.279, 9.193, 18.028], [2.377, 8.198, 21.885], [0.614, 3.265, 23.7], [4.126, 7.085, 22.172], [5.871, 5.678, 21.686], [5.909, 1.535, 18.12], [4.138, 4.196, 19.691], [7.63, 0.458, 23.637], [5.749, 0.1, 19.551], [4.122, 3.269, 23.699], [0.62, 0.456, 23.643], [4.119, 1.834, 22.174], [7.562, 9.583, 19.823], [0.626, 7.082, 22.179], [9.435, 5.274, 19.665], [7.618, 3.268, 23.696], [4.082, 8.077, 15.115], [0.706, 9.544, 19.583], [2.404, 8.434, 17.514], [9.912, 4.117, 14.356], [9.368, 4.417, 23.273], [3.91, 9.509, 19.56], [7.608, 8.127, 18.46], [2.364, 0.421, 21.689], [9.412, 0.303, 19.495], [2.303, 10.478, 12.8], [5.886, 5.359, 19.574], [2.368, 4.417, 23.274], [2.225, 0.384, 19.539], [5.87, 2.949, 21.878], [0.459, 8.049, 18.251], [4.118, 5.708, 23.64], [0.616, 1.831, 22.171], [4.132, 8.517, 23.7], [6.512, 5.207, 16.253], [0.783, 6.802, 19.905], [5.871, 4.418, 23.268], [7.625, 8.517, 23.698], [5.876, 8.201, 21.877], [4.161, 7.901, 18.318], [8.405, 4.445, 17.215], [9.369, 5.677, 21.693], [2.321, 5.226, 19.631], [7.633, 1.586, 20.073], [9.379, 9.67, 23.269], [9.379, 8.199, 21.885], [3.039, 5.946, 17.872], [0.6, 4.252, 19.628], [5.831, 9.105, 18.031], [0.63, 8.514, 23.706], [6.048, 6.609, 17.88], [2.36, 1.178, 15.758], [7.622, 2.705, 18.346], [7.621, 1.833, 22.168], [5.878, 9.667, 23.269], [7.539, 6.825, 20.039], [4.046, 1.55, 19.922], [5.873, 0.425, 21.686], [7.617, 5.71, 23.646], [7.626, 7.084, 22.173], [4.122, 0.458, 23.642], [2.367, 2.945, 21.888], [9.374, 0.424, 21.682], [2.362, 5.673, 21.69], [2.101, 0.787, 17.628], [0.592, 1.502, 20.089], [4.238, 6.8, 20.011], [9.107, 1.526, 17.971], [0.62, 5.706, 23.65], [2.377, 9.667, 23.274], [9.478, 9.135, 14.562], [9.368, 2.952, 21.88], [2.079, 3.255, 14.788], [4.677, 5.264, 15.45], [7.672, 4.235, 19.776], [9.817, 5.633, 16.279], [0.442, 1.458, 14.628], [5.916, 4.04, 17.816], [5.105, 0.866, 11.207], [2.387, 6.272, 14.801], [0.397, 8.584, 12.152], [4.105, 6.499, 13.944], [3.335, 2.982, 16.98], [2.078, 8.015, 15.617], [0.417, 7.354, 16.284], [0.849, 4.582, 16.848], [4.251, 0.674, 15.359], [2.731, 4.746, 16.157], [3.207, 9.124, 12.084], [8.171, 6.773, 15.566], [4.432, 2.761, 18.417], [5.214, 9.646, 14.731], [0.371, 10.131, 13.436], [9.339, 6.641, 18.171]]}, "structure_after_r2SCAN": {"cell_angstrom": [10.5, 10.5, 29.0], "elements": "Si O Si O O O O O O Si O O Si O O O Si O O O Si O O O Si O O O O O Si O Si Si Si Si Si Si O O O O O Si Si O O O Si O O Si O Si Si O O Si O Si O O O O Si O O O O O Si O O O O Hf O O O O Hf O O Hf O Hf Hf O O O O O Hf O Hf O Hf O Hf Hf Hf O Hf O Hf O Hf O Hf O O Hf O O Hf O Hf O O O O O O Hf Hf Hf Hf O O O O Hf O O O O O O O O O Hf O O O O O Sn O O O O O Ga O Ga O O O Sn Ga O Ga Sn Sn O", "tags": "1101011001111011100000001111101011110001110010010010100110011011100100011222211212221212111121121112121222112221121122111211122112222222111122121111111111111111111111", "positions_angstrom": [[0.665, 2.924, 13.92], [9.8, 0.492, 11.85], [9.562, 9.841, 6.582], [1.314, 7.156, 10.184], [8.583, 8.67, 5.973], [0.812, 2.842, 12.337], [5.474, 3.012, 9.865], [3.155, 3.699, 8.137], [9.185, 4.072, 5.877], [2.466, 6.369, 11.003], [3.332, 1.05, 9.386], [3.359, 2.841, 11.338], [7.75, 8.156, 9.801], [2.905, 9.26, 7.869], [3.723, 9.117, 10.307], [5.78, 6.223, 12.912], [2.778, 9.974, 9.325], [1.441, 1.63, 7.572], [7.373, 2.01, 6.056], [2.531, 6.176, 7.587], [7.741, 3.559, 6.508], [5.068, 5.57, 7.866], [2.299, 7.861, 5.646], [6.284, 1.317, 8.328], [4.306, 1.942, 10.372], [1.238, 3.12, 9.854], [9.366, 8.385, 9.95], [7.321, 3.978, 14.6], [7.277, 0.406, 12.516], [8.574, 0.166, 7.598], [8.334, 8.169, 14.438], [7.752, 3.458, 8.163], [6.134, 10.183, 11.633], [6.908, 2.513, 9.231], [8.439, 4.006, 13.47], [8.451, 1.325, 11.807], [7.122, 0.737, 7.071], [2.515, 6.272, 5.969], [0.587, 4.054, 7.592], [1.773, 9.68, 14.922], [8.588, 2.608, 12.767], [3.536, 5.74, 9.954], [2.121, 0.061, 5.668], [1.067, 1.28, 6.003], [7.201, 6.504, 12.217], [4.037, 5.784, 5.492], [10.129, 0.573, 5.669], [1.212, 9.774, 9.805], [3.575, 5.255, 8.421], [0.416, 9.106, 7.093], [8.222, 5.24, 12.472], [7.108, 8.424, 6.672], [7.132, 8.912, 15.295], [5.492, 5.781, 6.306], [1.964, 9.177, 6.543], [6.854, 9.373, 10.446], [5.198, 9.317, 12.729], [1.657, 3.068, 8.309], [7.347, 8.009, 8.232], [1.865, 3.461, 11.294], [7.27, 6.829, 10.629], [6.373, 9.893, 6.513], [3.212, 7.254, 12.214], [1.883, 5.03, 11.717], [0.413, 8.509, 10.493], [0.985, 2.749, 5.294], [1.237, 5.369, 5.421], [7.912, 1.922, 10.372], [6.233, 7.219, 6.04], [6.572, 4.59, 5.98], [0.334, 4.105, 5.991], [7.844, 7.816, 12.939], [9.316, 9.165, 17.685], [2.415, 8.136, 21.522], [0.652, 3.203, 23.337], [4.164, 7.023, 21.809], [5.91, 5.616, 21.323], [5.95, 1.479, 17.786], [4.153, 4.139, 19.376], [7.668, 0.396, 23.274], [5.765, 0.026, 19.194], [4.16, 3.207, 23.336], [0.658, 0.394, 23.28], [4.158, 1.772, 21.811], [7.572, 9.528, 19.451], [0.664, 7.02, 21.816], [9.413, 5.203, 19.313], [7.656, 3.206, 23.333], [4.249, 7.971, 15.141], [0.723, 9.472, 19.291], [2.398, 8.38, 17.262], [9.972, 4.11, 14.259], [9.406, 4.355, 22.91], [3.955, 9.438, 19.22], [7.634, 8.101, 18.076], [2.402, 0.359, 21.326], [9.453, 0.265, 19.131], [2.355, 10.595, 12.635], [5.903, 5.322, 19.238], [2.406, 4.355, 22.911], [2.263, 0.276, 19.206], [5.908, 2.887, 21.516], [0.469, 8.0, 17.956], [4.156, 5.646, 23.277], [0.654, 1.769, 21.808], [4.17, 8.455, 23.337], [6.555, 5.16, 15.965], [0.833, 6.729, 19.558], [5.909, 4.356, 22.905], [7.664, 8.455, 23.335], [5.914, 8.139, 21.514], [4.198, 7.834, 17.937], [8.486, 4.405, 16.991], [9.407, 5.615, 21.33], [2.299, 5.139, 19.281], [7.696, 1.527, 19.718], [9.417, 9.608, 22.906], [9.417, 8.137, 21.522], [3.153, 5.896, 17.561], [0.581, 4.179, 19.378], [5.838, 9.087, 17.638], [0.669, 8.452, 23.343], [6.109, 6.57, 17.522], [2.488, 1.144, 15.483], [7.658, 2.642, 18.016], [7.659, 1.771, 21.804], [5.917, 9.605, 22.906], [7.566, 6.777, 19.674], [4.082, 1.481, 19.584], [5.911, 0.363, 21.323], [7.655, 5.648, 23.283], [7.664, 7.022, 21.81], [4.16, 0.396, 23.279], [2.405, 2.883, 21.525], [9.412, 0.362, 21.319], [2.4, 5.611, 21.327], [2.15, 0.704, 17.307], [0.637, 1.435, 19.722], [4.319, 6.769, 19.656], [9.141, 1.481, 17.603], [0.658, 5.644, 23.288], [2.415, 9.605, 22.911], [9.585, 9.125, 14.417], [9.406, 2.89, 21.517], [2.124, 3.224, 14.574], [4.724, 5.14, 15.174], [7.671, 4.164, 19.475], [9.904, 5.541, 16.035], [0.473, 1.413, 14.499], [5.952, 3.99, 17.498], [5.136, 0.848, 11.204], [2.471, 6.244, 14.59], [0.548, 8.529, 12.099], [4.202, 6.484, 13.807], [3.385, 2.902, 16.697], [2.108, 7.941, 15.388], [0.449, 7.272, 15.986], [0.965, 4.587, 16.713], [4.394, 0.609, 15.218], [2.81, 4.689, 15.907], [3.284, 9.182, 12.048], [8.29, 6.652, 15.267], [4.481, 2.703, 18.126], [5.381, 9.549, 14.757], [0.451, 10.126, 13.288], [9.359, 6.622, 17.859]]}, "run_times": ["melt and quench of 2 cells with the learned potential PET-MAD, 64 runs (166 atoms): 2,485 to 5,979 s each on 4 vCPUs (AMD EPYC, Intel Xeon).", "r²SCAN relaxation, 128 runs (166 atoms): 150 to 1,558 s each on 16 vCPUs (AMD EPYC, Intel Xeon).", "HSE06 single point, 4 runs (166 atoms): 434 to 637 s each on 16 vCPUs (AMD EPYC)."]}